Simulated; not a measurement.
{"formula": "Cs2Tl4O7", "space_group": "P-31m", "property": "refractive index and optical absorption", "method": {"name": "r²SCAN by independent particles, moved to HSE06's gap, without excitons, local fields, phonons or spin–orbit coupling", "program": "dft", "known_error": "In our tests on 54 crystals with direct gaps over 1.2 eV, it missed the refractive index measured below the gap by 3% on average, while Abbe numbers were about a quarter too high, and absorption near the edge was often only half the measured."}, "notes": ["The onsets share the error of HSE06's gap. In our tests on 150 semiconductors to which it gave 1 to 4 eV, HSE06 missed the measured gap by 0.3 eV on average, and was up to about 1 eV too narrow in ionic ones."], "caution": "Some of these results are doubtful; see the notes after them.", "values": {"refractive_index_at_long_wavelengths": 2.35, "electronic_permittivity": 5.54, "refractive_index_at_589_nm": 2.48, "refractive_index_at_589_nm_by_polarisation": {"across c": 2.53, "along c": 2.39}, "birefringence_at_long_wavelengths": 0.034, "birefringence_at_589_nm": 0.142, "abbe_number": null, "onset_of_direct_absorption_at_1_per_μm_eV": 1.36, "onset_above_band_gap_eV": 0.24, "onset_of_direct_absorption_at_10_per_μm_eV": 2.35, "direct_absorption_at_589_nm_per_μm": 8.7, "efficiency_of_an_ideal_solar_cell_0.5_μm_thick_by_direct_absorption_percent": 26.5}, "structure": {"cell": {"a": 5.943, "c": 7.633}, "sites": [["Cs", "2c", "1/3", "2/3", 0], ["Tl", "2d", "1/3", "2/3", 0.5], ["Tl", "2e", 0, 0, 0.2809], ["O", "1a", 0, 0, 0], ["O", "6k", 0.3586, 0, 0.3344]], "relaxed_in": "r²SCAN", "starting_structure": "a calculated one, made by putting other elements into a structure from the Materials Project or the Crystallography Open Database and relaxing it with the learned potential PET-OMat"}, "ground_state": {"method": "r²SCAN", "program": "dft", "energy_above_hull_meV_per_atom": 14, "magnetic_order": "none"}, "notes_on_the_results": {"notes": ["Every transition is moved up by 0.72 eV, which makes the least direct gap 1.15 eV, as in HSE06. The band gap in HSE06 is 1.11 eV, and without phonons nothing is absorbed between the two.", "The transition across r²SCAN's least direct gap, at Γ, is forbidden or nearly so: its Kane energy 2|p|²/m is under 0.01 eV. The first transition at that point whose mean Kane energy is 1 eV or more lies 0.36 eV higher.", "The polarisations' onsets lie close together: their spread, from where one reaches 1 per μm to where all do, is 0.04 eV.", "Up to 8 eV, the mean ε₂, smoothed by 0.1 eV, has peaks of 4.0 at 3.4 eV, 2.9 at 5.3 eV and 3.6 at 7.5 eV.", "Light of 589 nm lies above the direct gap, so the index there is the real part of a complex one, which we haven't tested and which can change fast with the wavelength. The mean index doesn't rise from 656 nm to 486, where it is 2.54 and 2.45, so it has no Abbe number.", "Sunlight (AM1.5G) offers 43.9 mA/cm² above the band gap of 1.11 eV, of which a film 500 nm thick on a mirror, with no reflection at its front, absorbs 35.3. With only the radiative loss of a perfect absorber with that gap, a film's efficiency would be 26.5%. That is as uncertain as the absorption near the edge.", "The shift exceeds the gap that it corrects, so the strength of the absorption near the edge is uncertain. If p, d or f levels of Tl form a band edge, spin–orbit coupling mixes them, which can brighten a weak or forbidden transition, though not one that parity forbids.", "The remaining notes are on the crystal's structure and ground state.", "In r²SCAN, a gap as narrow as this crystal's is often half the real one, or less."]}, "run_times": {"this_property": ["HSE06 single point with band energies (13 atoms, 81 k-points, bands at 4 k-points): 37 s on 16 vCPUs (Intel Xeon).", "r²SCAN single point with independent-particle optics (13 atoms, 180 k-points, 103 bands, k·p interpolation between the k-points): 52 s on 4 vCPUs (Intel Xeon).", "r²SCAN single point with independent-particle optics (13 atoms, 180 k-points, 1 k-point for the optics, 16 empty bands): 25 s on 4 vCPUs (Intel Xeon).", "Together these used 15 vCPU-minutes."]}}